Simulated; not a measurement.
{"formula": "Cs2Ba3Cu2Sb2S10", "space_group": "C2/m", "property": "infrared spectrum", "method": {"name": "r²SCAN+rVV10, from the harmonic vibrations at Γ and the Born charges, with the response to a field in r²SCAN", "program": "dft", "known_error": "In our tests of r²SCAN on 200 measured infrared and Raman lines of 41 crystals, half of the frequencies were within 1.6% and nine in ten within 7%, soft ones worst, but no intensity was compared with a measurement."}, "notes": ["By symmetry, the optical modes are 15Ag + 12Bg, seen in Raman spectra alone; and 11Au + 16Bu, seen in infrared spectra alone.", "Only a few kinds of bond are examined in naming a mode's motion, so it may also stretch others.", "The lines are at their harmonic, transverse frequencies. Stability away from Γ wasn't calculated. Intensities are areas, averaged over directions and for a mole of the formula as it's written. A relative one has the largest as 100, and is null where symmetry forbids the line. Brackets give the direction of the field that is absorbed. Only the main shares of the kinetic energy are given.", "The values leave out spin–orbit coupling.", "The remaining notes are on the crystal's structure and ground state.", "r²SCAN+rVV10 puts Cu's and Ag's filled d levels too high, so such a compound's gap is typically 0.6 to 1.1 eV too narrow, and can close."], "values": {"infrared_active_lines": 27, "strongest_line_cm-1": 316, "its_intensity_km_per_mol": 654, "total_intensity_km_per_mol": 3798, "highest_polar_longitudinal_frequency_cm-1": 421, "lines": [{"frequency_cm-1": 44, "symmetry": "Bg", "relative_intensity": null, "raman_active": true, "kinetic_energy": "Ba 63%, Cu 19%"}, {"frequency_cm-1": 49, "symmetry": "Au (∥ b)", "relative_intensity": 6, "raman_active": false, "kinetic_energy": "Ba 57%, Cs 28%"}, {"frequency_cm-1": 56, "symmetry": "Ag", "relative_intensity": null, "raman_active": true, "kinetic_energy": "Cs 79%"}, {"frequency_cm-1": 59, "symmetry": "Bu (⊥ b)", "relative_intensity": 1, "raman_active": false, "kinetic_energy": "Cs 36%, Ba 35%, Cu 18%"}, {"frequency_cm-1": 60, "symmetry": "Au (∥ b)", "relative_intensity": 0, "raman_active": false, "kinetic_energy": "Ba 56%, Cs 33%"}, {"frequency_cm-1": 61, "symmetry": "Ag", "relative_intensity": null, "raman_active": true, "kinetic_energy": "Cs 77%"}, {"frequency_cm-1": 62, "symmetry": "Bu (⊥ b)", "relative_intensity": 0, "raman_active": false, "kinetic_energy": "Cs 49%, Ba 36%"}, {"frequency_cm-1": 64, "symmetry": "Bg", "relative_intensity": null, "raman_active": true, "kinetic_energy": "S 39%, Cu 27%, Sb 20%"}, {"frequency_cm-1": 66, "symmetry": "Bu (⊥ b)", "relative_intensity": 3, "raman_active": false, "kinetic_energy": "Ba 33%, Cu 29%, S 22%"}, {"frequency_cm-1": 70, "symmetry": "Ag", "relative_intensity": null, "raman_active": true, "kinetic_energy": "Ba 44%, Cs 29%, Sb 15%"}, {"frequency_cm-1": 71, "symmetry": "Au (∥ b)", "relative_intensity": 25, "raman_active": false, "kinetic_energy": "S 32%, Ba 27%, Cu 18%"}, {"frequency_cm-1": 73, "symmetry": "Bg", "relative_intensity": null, "raman_active": true, "kinetic_energy": "Sb 40%, Cu 32%, S 27%"}, {"frequency_cm-1": 75, "symmetry": "Ag", "relative_intensity": null, "raman_active": true, "kinetic_energy": "Ba 83%"}, {"frequency_cm-1": 76, "symmetry": "Bu (⊥ b)", "relative_intensity": 10, "raman_active": false, "kinetic_energy": "Sb 37%, Cs 26%, Ba 18%"}, {"frequency_cm-1": 80, "symmetry": "Bg", "relative_intensity": null, "raman_active": true, "kinetic_energy": "Cs 74%"}, {"frequency_cm-1": 81, "symmetry": "Au (∥ b)", "relative_intensity": 0, "raman_active": false, "kinetic_energy": "S 45%, Sb 34%"}, {"frequency_cm-1": 82, "symmetry": "Ag", "relative_intensity": null, "raman_active": true, "kinetic_energy": "Sb 54%, Ba 23%"}, {"frequency_cm-1": 86, "symmetry": "Au (∥ b)", "relative_intensity": 0, "raman_active": false, "kinetic_energy": "S 69%"}, {"frequency_cm-1": 89, "symmetry": "Bu (⊥ b)", "relative_intensity": 11, "raman_active": false, "kinetic_energy": "Ba 40%, Cs 19%, S 16%"}, {"frequency_cm-1": 90, "symmetry": "Bu (⊥ b)", "relative_intensity": 19, "raman_active": false, "kinetic_energy": "Ba 44%, Cu 20%, S 19%"}, {"frequency_cm-1": 98, "symmetry": "Bg", "relative_intensity": null, "raman_active": true, "kinetic_energy": "Cu 43%, S 31%, Ba 16%"}, {"frequency_cm-1": 99, "symmetry": "Bu (⊥ b)", "relative_intensity": 15, "raman_active": false, "kinetic_energy": "Sb 33%, Cu 28%"}, {"frequency_cm-1": 101, "symmetry": "Bg", "relative_intensity": null, "raman_active": true, "kinetic_energy": "S 58%, Cu 22%"}, {"frequency_cm-1": 102, "symmetry": "Ag", "relative_intensity": null, "raman_active": true, "kinetic_energy": "Sb 48%, S 23%, Ba 17%"}, {"frequency_cm-1": 107, "symmetry": "Ag", "relative_intensity": null, "raman_active": true, "kinetic_energy": "Cu 59%, S 22%, Ba 18%"}, {"frequency_cm-1": 113, "symmetry": "Bu (⊥ b)", "relative_intensity": 21, "raman_active": false, "kinetic_energy": "Ba 85%"}, {"frequency_cm-1": 130, "symmetry": "Ag", "relative_intensity": null, "raman_active": true, "kinetic_energy": "S 84%"}, {"frequency_cm-1": 136, "symmetry": "Bu (⊥ b)", "relative_intensity": 62, "raman_active": false, "kinetic_energy": "S 70%, Ba 19%"}, {"frequency_cm-1": 141, "symmetry": "Bg", "relative_intensity": null, "raman_active": true, "kinetic_energy": "S 93%"}, {"frequency_cm-1": 145, "symmetry": "Au (∥ b)", "relative_intensity": 0, "raman_active": false, "kinetic_energy": "S 68%, Cu 28%"}, {"frequency_cm-1": 150, "symmetry": "Bg", "relative_intensity": null, "raman_active": true, "kinetic_energy": "S 92%"}, {"frequency_cm-1": 153, "symmetry": "Au (∥ b)", "relative_intensity": 67, "raman_active": false, "kinetic_energy": "S 78%, Cu 16%"}, {"frequency_cm-1": 157, "symmetry": "Bu (⊥ b)", "relative_intensity": 25, "raman_active": false, "kinetic_energy": "S 82%"}, {"frequency_cm-1": 165, "symmetry": "Au (∥ b)", "relative_intensity": 19, "raman_active": false, "kinetic_energy": "S 92%"}, {"frequency_cm-1": 170, "symmetry": "Bg", "relative_intensity": null, "raman_active": true, "kinetic_energy": "S 97%"}, {"frequency_cm-1": 173, "symmetry": "Ag", "relative_intensity": null, "raman_active": true, "kinetic_energy": "S 88%"}, {"frequency_cm-1": 196, "symmetry": "Bu (⊥ b)", "relative_intensity": 9, "raman_active": false, "kinetic_energy": "S 87%", "motion": "stretches Cu–S"}, {"frequency_cm-1": 207, "symmetry": "Bg", "relative_intensity": null, "raman_active": true, "kinetic_energy": "S 94%", "motion": "stretches Cu–S"}, {"frequency_cm-1": 212, "symmetry": "Au (∥ b)", "relative_intensity": 10, "raman_active": false, "kinetic_energy": "S 92%", "motion": "stretches Cu–S"}, {"frequency_cm-1": 218, "symmetry": "Ag", "relative_intensity": null, "raman_active": true, "kinetic_energy": "S 92%"}, {"frequency_cm-1": 223, "symmetry": "Bu (⊥ b)", "relative_intensity": 41, "raman_active": false, "kinetic_energy": "S 87%"}, {"frequency_cm-1": 244, "symmetry": "Bu (⊥ b)", "relative_intensity": 21, "raman_active": false, "kinetic_energy": "S 62%, Cu 37%", "motion": "stretches Cu–S"}, {"frequency_cm-1": 252, "symmetry": "Ag", "relative_intensity": null, "raman_active": true, "kinetic_energy": "S 99%"}, {"frequency_cm-1": 259, "symmetry": "Ag", "relative_intensity": null, "raman_active": true, "kinetic_energy": "S 88%", "motion": "stretches Cu–S"}, {"frequency_cm-1": 271, "symmetry": "Bg", "relative_intensity": null, "raman_active": true, "kinetic_energy": "S 69%, Cu 31%", "motion": "stretches Cu–S"}, {"frequency_cm-1": 292, "symmetry": "Au (∥ b)", "relative_intensity": 3, "raman_active": false, "kinetic_energy": "S 98%", "motion": "stretches Cu–S"}, {"frequency_cm-1": 314, "symmetry": "Bg", "relative_intensity": null, "raman_active": true, "kinetic_energy": "S 81%, Sb 18%"}, {"frequency_cm-1": 316, "symmetry": "Au (∥ b)", "relative_intensity": 100, "raman_active": false, "kinetic_energy": "S 82%, Sb 18%"}, {"frequency_cm-1": 325, "symmetry": "Ag", "relative_intensity": null, "raman_active": true, "kinetic_energy": "S 82%, Sb 17%"}, {"frequency_cm-1": 329, "symmetry": "Bu (⊥ b)", "relative_intensity": 78, "raman_active": false, "kinetic_energy": "S 82%, Sb 17%"}, {"frequency_cm-1": 349, "symmetry": "Bu (⊥ b)", "relative_intensity": 24, "raman_active": false, "kinetic_energy": "S 86%"}, {"frequency_cm-1": 358, "symmetry": "Ag", "relative_intensity": null, "raman_active": true, "kinetic_energy": "S 86%"}, {"frequency_cm-1": 420, "symmetry": "Bu (⊥ b)", "relative_intensity": 10, "raman_active": false, "kinetic_energy": "S 100%", "motion": "stretches S–S"}, {"frequency_cm-1": 426, "symmetry": "Ag", "relative_intensity": null, "raman_active": true, "kinetic_energy": "S 100%", "motion": "stretches S–S"}]}, "structure": {"cell": {"a": 16.109, "b": 7.41, "c": 9.362, "beta": 116.67}, "sites": [["Cs", "4i", 0.2888, 0, 0.0665], ["Ba", "2a", 0, 0, 0], ["Ba", "4i", 0.1655, 0, 0.5117], ["Cu", "4h", 0, 0.2923, 0.5], ["Sb", "4i", 0.4336, 0, 0.7772], ["S", "4i", 0.3844, 0, 0.4906], ["S", "8j", 0.063, 0.1448, 0.7359], ["S", "8j", 0.1677, 0.2554, 0.2267]], "relaxed_in": "r²SCAN+rVV10", "starting_structure": "a calculated one from the Open Quantum Materials Database"}, "ground_state": {"method": "r²SCAN+rVV10", "program": "dft", "energy_above_hull_meV_per_atom": 0, "magnetic_order": "none"}, "notes_on_the_results": {"notes": ["The Born charges, as means over directions and each element's atoms, are 1.52 for Cs, 2.75 for Ba, 0.46 for Cu, 2.15 for Sb and −1.65 for S. A line's dipole needn't follow from the mean Born charges, since their principal values run from 2.01 to 3.89 for Ba, from 0.00 to 0.70 for Cu, from 1.02 to 2.84 for Sb and from −2.86 to −0.58 for S."]}, "run_times": {"this_property": ["r²SCAN+rVV10 finite-difference Γ-point phonons with their ground state (19 atoms, 36 k-points): 2.6 min on 16 vCPUs (AMD EPYC).", "r²SCAN DFPT permittivity and Born charges with their ground state (19 atoms, 36 k-points, further k-points of its own for the field's response): 53 s on 16 vCPUs (AMD EPYC).", "Together these used 55 vCPU-minutes."]}}